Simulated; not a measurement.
{"formula": "AgNbF6", "space_group": "P-31c", "property": "band gap under pressure", "method": {"name": "r²SCAN, from cells of slightly less and more volume with the shape and atoms relaxed, at 0 K", "program": "dft", "known_error": "In our tests of r²SCAN on nine mostly stiff crystals without moments, the gap's dE/d ln V was on average 1.0 eV from the measured one and its dE/dP 7 meV per GPa, though a soft crystal's error per GPa can be many times that."}, "notes": ["The remaining notes are on the crystal's structure and ground state.", "r²SCAN puts Cu's and Ag's filled d levels too high, so such a compound's gap is typically 1 to 2 eV too narrow, and can close."], "caution": "Some of these results are doubtful; see the notes after them.", "values": {"gap_slope_with_pressure_meV_per_GPa": -103, "gap_slope_with_log_volume_eV": 0.94, "least_direct_gap_slope_with_log_volume_eV": 0.89, "hydrostatic_bulk_modulus_GPa": 9.1}, "structure": {"cell": {"a": 5.286, "c": 10.73}, "sites": [["Ag", "2c", "1/3", "2/3", 0.25], ["Nb", "2b", 0, 0, 0], ["F", "12i", 0.004, 0.295, 0.1037]], "relaxed_in": "r²SCAN", "starting_structure": "a calculated one from the Alexandria database"}, "ground_state": {"method": "r²SCAN", "program": "dft", "energy_above_hull_meV_per_atom": 6, "band_gap_eV": 3.02, "magnetic_order": "none"}, "notes_on_the_results": {"notes": ["With 2% less and more volume (steps of 0.02 in ln V), and the shape and atoms relaxed, the pressure changes by +0.19 and −0.17 GPa, which is a bulk modulus of 9.1 GPa. Each 1% of volume changes a by 0.53% and c by −0.05%.", "The r²SCAN gap changes by −18 meV when squeezed and by +20 meV when stretched, so dE/d ln V is 0.94 eV and dE/dP is −103.3 meV per GPa.", "The least direct gap changes by −17 meV when squeezed and by +19 meV when stretched, so its dE/d ln V is 0.89 eV and its dE/dP is −98.3 meV per GPa.", "A slope of under 1 eV in the volume is within the method's error, so even its sign is unsure.", "The remaining notes are on the crystal's structure and ground state.", "The crystal lies 6 meV per atom above another structure of this formula, one from the Materials Project in space group P4_2/mcm."]}, "run_times": {"this_property": ["r²SCAN relaxation in a fixed cell, 7 runs (16 atoms, 196 k-points): from 8 s (1 step) to 19 s (4 steps) on 16 vCPUs (AMD EPYC), summing to 78 s.", "r²SCAN single point with band energies, 3 runs (16 atoms, 48 k-points, bands at 33 k-points): 11 to 12 s each on 4 vCPUs (AMD EPYC), summing to 35 s.", "Together these used 23 vCPU-minutes."]}}